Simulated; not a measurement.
{"material": "Al(111) on AlF₃(01−12) (rhombohedral trifluoride structure)", "family": "metal films on oxides and halides", "design": {"metal": "Al(111)", "substrate": "AlF3(01-12)"}, "interface": "Al(111) on AlF₃(01−12) (rhombohedral trifluoride structure)", "metal_structure": "fcc", "model": "A clean film on a clean face, at 0 K. It is strained to a common cell with at least six of its atoms to a layer, and never to a smaller one or a multiple of that, even where the two lattices match, so it usually meets the face at many different sites. The work of adhesion is the work to part them, or twice the metal's surface energy if that is less. The contact angle follows from it by the Young–Dupré equation.", "method": "r²SCAN+rVV10 with PAW at 450 eV, in the DFT code. The learned potential PET-MAD searched for the face's reconstruction and the film's placing, and DFT relaxed the lowest that it found, with the ceramic's lower half held and the film's outer layers rigid. There is no dipole correction. Each material's crystal and surface energy, and an insulator's band edges, were calculated once beforehand, and aren't among this design's timed runs.", "check_against_measurements": {"summary": "The work of adhesion was compared with published wetting, mostly read at second hand (Harding 1970, Ogino 1973, Li 1992, Gladkikh 2015, and others). Nearly all is of liquid drops, whose works were divided by 0.78, the median ratio of the liquids' measured tensions to the calculated surface energies. On 46 pairs, changes were 0.73 J/m² off, against 0.84 for predicting none, but changes of substrate alone were no better than predicting none, and Fe, Co and Ni on silica came out about 1 J/m² too low. So the least change is supported only for a change of metal. A single contact angle, fitted to all pairs, does better, at 0.60. Pairs that reacted in the laboratory were left out, though some are allowed here, such as Ti on MgO. The angle was not scored, and the height and the barrier are unchecked. Three pairs that were found later, on Y₂O₃ and BaTiO₃, were missed by 0.4 to 0.6 J/m², and leave those figures nearly as they are. Only 16 of the listed crystals were compared, so the rest are unchecked, as are films of Sb, Bi and compounds.", "properties": {"work of adhesion": {"bar": "missed, with an error in a change of 0.73 J/m² where at most 0.45 was allowed, and 73% of signs right where 80% were needed", "least_change_taken_as_resolved": "0.8 J/m²"}}, "failed": {"a work of adhesion's change between two substrates": "an error in a change of 0.68 J/m², against a bar of 0.45 and 0.60 for predicting no change"}}, "warnings": ["This face is polar, so half of its outermost plane was moved to the slab's other side. A real one may be compensated otherwise."], "work_of_adhesion_J_per_m2": 0.5, "work_to_part_J_per_m2": 0.5, "work_to_part_before_sides_relax_J_per_m2": 1.01, "work_to_part_by_PET_MAD_J_per_m2": 0.38, "contact_angle_degrees": 121, "metal_surface_energy_J_per_m2": 1.03, "ceramic_surface_energy_mean_of_both_faces_J_per_m2": 1.2, "first_layer_above_highest_ceramic_atom_angstrom": 1.78, "first_layer_to_nearest_ceramic_atom": {"Al–F": {"least_angstrom": 1.84, "mean_angstrom": 2.84}, "Al–Al": {"least_angstrom": 2.89, "mean_angstrom": 3.79}}, "in_the_top_angstrom_of_a_cell_of_the_bare_face": "1 F", "area_angstrom2": 72.1, "film_principal_strains": [0.0238, 0.0213], "angle_as_laid_between_film_shortest_in_plane_bond_and_face_shortest_repeat_degrees": 0.0, "k_mesh": [5, 2, 1], "electron_barrier_with_HSE06_edges_eV": 2.44, "ceramic_HSE06_gap_on_its_mesh_eV": 10.71, "barrier_range_over_the_middle_atoms_eV": 1.75, "barrier_definition": "The bulk's HSE06 conduction edge, lined up on the electrostatic potential at the slab's middle atoms, less the slab's r²SCAN+rVV10 Fermi level. The range is the span of those atoms' line-ups. That span is between single sites of a thin, relaxed slab, and isn't the mean's error. In 173 test designs the innermost atoms alone moved the mean by at most about 0.25 eV.", "bulk_HSE06_and_r2SCAN_edges_seconds_on_16_CPUs": 45, "crystals": ["AlF₃ is indexed in R-3c, with a = 4.802 Å, c = 12.491 Å, as DFT relaxed it. It started from the Crystallography Open Database's entry 1000467, which PET-MAD relaxed first."], "structure_relaxed_by_PET_MAD": {"cell_angstrom": [[0.0, 5.002, 0.0], [-14.405, 0.0, 0.0], [0.0, 0.0, 30.419]], "elements": ["F", "F", "F", "F", "F", "F", "F", "F", "F", "Al", "Al", "Al", "Al", "Al", "Al", "F", "F", "F", "F", "F", "F", "F", "F", "F", "F", "F", "F", "F", "F", "F", "F", "F", "F", "Al", "Al", "Al", "Al", "Al", "Al", "F", "F", "F", "F", "F", "F", "F", "F", "F", "F", "F", "F", "F", "F", "F", "F", "F", "F", "Al", "Al", "Al", "Al", "Al", "Al", "F", "F", "F", "F", "F", "F", "F", "F", "F", "Al", "Al", "Al", "Al", "Al", "Al", "Al", "Al", "Al", "Al", "Al", "Al", "Al", "Al", "Al", "Al", "Al", "Al", "Al", "Al", "Al", "Al", "Al", "Al", "Al", "Al", "Al", "Al", "Al", "Al", "Al", "Al", "Al", "Al", "Al", "Al", "Al", "Al", "Al", "Al"], "positions_angstrom": [[-6.719, 2.199, 5.5], [-1.917, 2.199, 5.5], [-11.52, 2.199, 5.5], [-8.314, 0.629, 6.813], [-3.512, 0.629, 6.813], [-13.115, 0.629, 6.813], [-8.71, 3.173, 6.856], [-3.908, 3.173, 6.856], [-13.511, 3.173, 6.856], [-9.601, 4.584, 7.382], [-4.8, 4.584, 7.382], [-14.403, 4.584, 7.382], [-7.235, 2.1, 7.082], [-2.433, 2.1, 7.082], [-12.036, 2.1, 7.082], [-6.246, 3.596, 7.564], [-1.445, 3.596, 7.564], [-11.048, 3.596, 7.564], [-5.834, 0.99, 7.54], [-1.032, 0.99, 7.54], [-10.636, 0.99, 7.54], [-7.662, 2.004, 8.924], [-2.861, 2.004, 8.924], [-12.464, 2.004, 8.924], [-9.056, 4.514, 9.027], [-4.255, 4.514, 9.027], [-13.858, 4.514, 9.027], [-5.759, 2.928, 10.357], [-0.957, 2.928, 10.357], [-10.56, 2.928, 10.357], [-6.245, 0.427, 10.357], [-1.443, 0.427, 10.357], [-11.046, 0.427, 10.357], [-7.202, 1.911, 10.707], [-2.401, 1.911, 10.707], [-12.004, 1.911, 10.707], [-9.603, 4.412, 10.707], [-4.802, 4.412, 10.707], [0.0, 4.412, 10.707], [-8.166, 3.377, 11.131], [-3.363, 3.379, 11.124], [-12.969, 3.375, 11.121], [-8.632, 0.888, 11.125], [-3.837, 0.888, 11.113], [-13.435, 0.885, 11.121], [-5.25, 4.325, 12.526], [-0.462, 4.308, 12.517], [-10.117, 4.306, 12.5], [-6.604, 1.808, 12.394], [-1.924, 1.787, 12.46], [-11.472, 1.808, 12.463], [-8.188, 0.253, 13.805], [-3.448, 0.285, 14.141], [-12.98, 0.285, 14.015], [-8.709, 2.653, 13.834], [-3.878, 2.735, 14.078], [-13.411, 2.728, 13.998], [-9.602, 4.201, 14.236], [-4.925, 4.226, 14.302], [-0.032, 4.221, 14.273], [-7.225, 1.719, 13.995], [-2.406, 1.727, 14.128], [-11.942, 1.723, 14.141], [-6.41, 3.191, 14.51], [-1.488, 3.166, 14.596], [-11.031, 3.159, 14.668], [-5.914, 0.73, 14.614], [-1.051, 0.696, 14.621], [-10.592, 0.67, 14.651], [-8.869, 4.107, 15.859], [-4.765, 4.104, 16.05], [-14.021, 4.128, 15.984], [-6.886, 6.622, 18.047], [-5.397, 4.11, 17.855], [-9.778, 6.612, 18.141], [-8.372, 4.121, 17.731], [-12.631, 6.612, 18.068], [-11.225, 4.111, 18.192], [-15.471, 6.614, 18.163], [-14.046, 4.101, 17.855], [-18.319, 6.613, 18.137], [-16.872, 4.111, 18.169], [-6.868, 3.29, 20.311], [-5.44, 5.756, 20.314], [-9.711, 3.287, 20.361], [-8.288, 5.75, 20.318], [-12.649, 3.267, 20.37], [-11.184, 5.776, 20.379], [-15.48, 3.282, 20.388], [-14.048, 5.746, 20.354], [-18.421, 3.287, 20.346], [-16.946, 5.77, 20.392], [-6.864, 4.936, 22.616], [-5.423, 2.435, 22.616], [-9.745, 4.936, 22.616], [-8.304, 2.435, 22.616], [-12.626, 4.936, 22.616], [-11.185, 2.435, 22.616], [-15.507, 4.936, 22.616], [-14.066, 2.435, 22.616], [-18.388, 4.936, 22.616], [-16.947, 2.435, 22.616], [-6.864, 6.604, 24.919], [-5.423, 4.103, 24.919], [-9.745, 6.604, 24.919], [-8.304, 4.103, 24.919], [-12.626, 6.604, 24.919], [-11.185, 4.103, 24.919], [-15.507, 6.604, 24.919], [-14.066, 4.103, 24.919], [-18.388, 6.604, 24.919], [-16.947, 4.103, 24.919]]}, "structure_relaxed_by_DFT": {"cell_angstrom": [[0.0, 5.002, 0.0], [-14.405, 0.0, 0.0], [0.0, 0.0, 30.419]], "elements": ["F", "F", "F", "F", "F", "F", "F", "F", "F", "Al", "Al", "Al", "Al", "Al", "Al", "F", "F", "F", "F", "F", "F", "F", "F", "F", "F", "F", "F", "F", "F", "F", "F", "F", "F", "Al", "Al", "Al", "Al", "Al", "Al", "F", "F", "F", "F", "F", "F", "F", "F", "F", "F", "F", "F", "F", "F", "F", "F", "F", "F", "Al", "Al", "Al", "Al", "Al", "Al", "F", "F", "F", "F", "F", "F", "F", "F", "F", "Al", "Al", "Al", "Al", "Al", "Al", "Al", "Al", "Al", "Al", "Al", "Al", "Al", "Al", "Al", "Al", "Al", "Al", "Al", "Al", "Al", "Al", "Al", "Al", "Al", "Al", "Al", "Al", "Al", "Al", "Al", "Al", "Al", "Al", "Al", "Al", "Al", "Al", "Al", "Al"], "positions_angstrom": [[-6.719, 2.199, 5.5], [-1.917, 2.199, 5.5], [-11.52, 2.199, 5.5], [-8.314, 0.629, 6.813], [-3.512, 0.629, 6.813], [-13.115, 0.629, 6.813], [-8.71, 3.173, 6.856], [-3.908, 3.173, 6.856], [-13.511, 3.173, 6.856], [-9.601, 4.584, 7.382], [-4.8, 4.584, 7.382], [-14.403, 4.584, 7.382], [-7.235, 2.1, 7.082], [-2.433, 2.1, 7.082], [-12.036, 2.1, 7.082], [-6.246, 3.596, 7.564], [-1.445, 3.596, 7.564], [-11.048, 3.596, 7.564], [-5.834, 0.99, 7.54], [-1.032, 0.99, 7.54], [-10.636, 0.99, 7.54], [-7.662, 2.004, 8.924], [-2.861, 2.004, 8.924], [-12.464, 2.004, 8.924], [-9.056, 4.514, 9.027], [-4.255, 4.514, 9.027], [-13.858, 4.514, 9.027], [-5.759, 2.928, 10.357], [-0.957, 2.928, 10.357], [-10.56, 2.928, 10.357], [-6.245, 0.427, 10.357], [-1.443, 0.427, 10.357], [-11.046, 0.427, 10.357], [-7.202, 1.911, 10.707], [-2.401, 1.911, 10.707], [-12.004, 1.911, 10.707], [-9.603, 4.412, 10.707], [-4.802, 4.412, 10.707], [0.0, 4.412, 10.707], [-8.15, 3.393, 11.053], [-3.357, 3.388, 11.064], [-12.971, 3.394, 11.05], [-8.641, 0.901, 11.051], [-3.845, 0.898, 11.059], [-13.463, 0.9, 11.039], [-5.229, 4.318, 12.453], [-0.515, 4.32, 12.439], [-10.064, 4.308, 12.429], [-6.686, 1.818, 12.399], [-1.949, 1.802, 12.434], [-11.581, 1.818, 12.477], [-8.148, 0.252, 13.759], [-3.405, 0.277, 14.01], [-12.994, 0.243, 13.829], [-8.683, 2.684, 13.798], [-3.861, 2.74, 13.961], [-13.488, 2.733, 13.831], [-9.597, 4.221, 14.175], [-4.881, 4.233, 14.217], [-0.003, 4.221, 14.175], [-7.229, 1.727, 14.09], [-2.393, 1.737, 14.138], [-12.036, 1.72, 14.332], [-6.354, 3.227, 14.426], [-1.493, 3.197, 14.528], [-11.031, 3.232, 14.528], [-5.812, 0.745, 14.474], [-1.028, 0.7, 14.536], [-10.527, 0.699, 14.507], [-8.866, 4.125, 15.794], [-4.671, 4.123, 15.94], [-13.997, 4.138, 15.87], [-6.832, 6.61, 17.627], [-5.355, 4.112, 17.705], [-9.677, 6.64, 17.895], [-8.279, 4.125, 17.603], [-12.449, 6.623, 17.187], [-11.164, 4.141, 17.905], [-15.373, 6.626, 17.849], [-13.984, 4.116, 17.712], [-18.236, 6.625, 17.808], [-16.803, 4.136, 17.929], [-6.808, 3.273, 19.981], [-5.365, 5.763, 19.988], [-9.648, 3.299, 20.057], [-8.203, 5.743, 19.999], [-12.58, 3.233, 20.001], [-11.14, 5.82, 20.047], [-15.379, 3.282, 20.077], [-13.918, 5.762, 19.988], [-18.363, 3.279, 20.032], [-16.86, 5.797, 20.081], [-6.79, 4.943, 22.308], [-5.35, 2.442, 22.308], [-9.671, 4.943, 22.308], [-8.231, 2.442, 22.308], [-12.552, 4.943, 22.308], [-11.112, 2.442, 22.308], [-15.433, 4.943, 22.308], [-13.992, 2.442, 22.308], [-18.314, 4.943, 22.308], [-16.873, 2.442, 22.308], [-6.79, 6.61, 24.611], [-5.35, 4.109, 24.611], [-9.671, 6.61, 24.611], [-8.231, 4.109, 24.611], [-12.552, 6.61, 24.611], [-11.112, 4.109, 24.611], [-15.433, 6.61, 24.611], [-13.992, 4.109, 24.611], [-18.314, 6.61, 24.611], [-16.873, 4.109, 24.611]]}, "run_times": ["search of a film's placings with PET-MAD (112 atoms): 73 s on 16 vCPUs (Intel Xeon).", "r²SCAN+rVV10 relaxation of a slab, 5 runs (40 to 112 atoms): 22 to 318 s each on 16 vCPUs (AMD EPYC, Intel Xeon).", "r²SCAN+rVV10 levels of a slab (112 atoms): 34 s on 16 vCPUs (AMD EPYC)."]}